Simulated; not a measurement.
{"material": "amorphous SiO₂/largely crystalline HfO₂ with an oxide layer of 50% Mo and 50% P", "family": "dipole layers between amorphous silica and largely crystalline hafnia", "design": {"dopant": "Mo", "codopant": "P", "share": 50}, "added_cations_1e14_per_cm2": {"Mo": 3.63, "P": 3.63}, "method": "Learned potentials made this structure. NEP89 quenched the two films, and PET-MAD relaxed them, and then, with every mass set to 25 u, melted the middle of the stack at 5000 K, held it at 3200 K for 4.5 ps, cooled it to 1400 K in 9 ps and then to 100 K, and relaxed it. r²SCAN at 500 eV (PAW, Γ point, dipole correction) then relaxed it for up to 12 steps, towards 0.12 eV/Å. Atoms tagged 0 stayed where the potentials put them, and those tagged 2 moved as one body. The undoped stacks' and crystalline oxides' values were calculated beforehand in the DFT code, with the same PAW files. A threshold shift is the vacuum step of a blank, which is the same stack with a layer of HfO₂, less this stack's. In trials with P alone, no chain of bonds joined the silica to the hafnia in 3 of 16 cells. The shift of such a cell is that of two separate faces with the oxide between them, and not of a bonded gate stack.", "check_against_measurements": "This method missed its check: for six elements, differences between mean shifts were 0.32 V off, where 0.25 was allowed and predicting no change gives 0.44. That supports a large change's direction, and not its size. The other quantities are unchecked. No measured shift was compared for Mo. No measured shift was compared for P.", "limits": "There is no silicon channel, gate metal or fixed charge, and the layer was put at the interface by hand. The potentials have no explicit long-range electrostatics. PET-MAD's energies favour large dipoles more than r²SCAN's do, so it probably exaggerates differences between layers. The slab's free faces can set its gap. The melt's height is fixed by an assumed volume for each oxide, which the added thickness mostly repeats.", "note": "This is one small glass. Its step scatters from glass to glass by 0.6 to 1.2 V, depending on the layer, so only the mean of many is a prediction. A state's shares are as the DFT code divides it among the atoms, and another division would give other shares.", "zero_of_the_shifts": "The blank only adds HfO₂ to HfO₂, which should shift nothing, yet its vacuum step lies 0.26 ± 0.05 V from that of the stack with no layer, for an unknown cause. So the zero of these shifts is unsure by about that much, and those from the blank were mostly more negative than the measured ones.", "threshold_shift_of_all_cells_V": {"mean": -0.335, "standard_error": 0.084, "cells": 124, "mean_from_the_stack_with_no_layer": -0.061}, "r2SCAN": {"vacuum_step_hafnia_less_silica_eV": -0.505, "slab_gap_eV": 2.56, "highest_filled_state_shares": {"O": 0.96, "Si": 0.0, "Hf": 0.04, "Mo": 0.0, "P": 0.0}, "lowest_empty_state_shares": {"O": 0.41, "Si": 0.01, "Hf": 0.01, "Mo": 0.56, "P": 0.01}, "threshold_shift_V": -0.493, "largest_force_left_eV_per_angstrom": 0.088, "dopants": {"Mo": {"effective_coordination_number": 3.73, "oxygen_bond_angstrom": 1.76, "share_of_its_oxygens_on_Si": 0.06, "share_of_its_oxygens_on_Hf": 0.35}, "P": {"effective_coordination_number": 3.96, "oxygen_bond_angstrom": 1.533, "share_of_its_oxygens_on_Si": 0.06, "share_of_its_oxygens_on_Hf": 0.69}}, "Si_O_Si_bridges": 47, "oxygens_on_one_Si": 2, "O_O_bonds": 0}, "structure_from_the_learned_potentials": {"cell_angstrom": [10.5, 10.5, 31.0], "elements": "O O Si Si Si Si O Si O O O Si O O O O O O O O Si Si Si Si O O O O O O O Si O O O O O O Si O Si O O O Si Si Si Si O O Si Si Si O O O Si O O O O O O Si Si Si O O O O O O Hf O O O Hf O Hf O O Hf Hf O Hf O O O O Hf O Hf Hf O O O O O O O O O O O O O O O O Hf O O Hf Hf O Hf O O O O Hf Hf Hf O Hf Hf Hf Hf O O O O O O Hf O O O O Hf Hf O O Hf Mo Mo O O O O Mo P O O P O O O O O O O O O O Mo O P O O O O O P", "tags": "010000111110011101010010010000100010011011011011111011111011000100110000112111222221222122211122112221212111111212222112121212211211222112112121111111111111111111111111111111", "positions_angstrom": [[1.488, 1.186, 7.104], [3.61, 1.456, 10.024], [5.208, 3.607, 6.448], [2.001, 6.512, 8.669], [0.108, 1.765, 7.799], [2.524, 10.424, 6.878], [0.24, 3.716, 11.261], [7.967, 0.944, 12.074], [3.53, 3.198, 11.921], [3.952, 0.505, 12.428], [6.911, 2.162, 12.24], [10.142, 4.735, 8.098], [2.964, 9.984, 8.397], [9.463, 8.926, 10.808], [4.789, 9.623, 10.382], [7.969, 10.462, 13.374], [0.076, 7.246, 5.305], [8.24, 7.806, 12.977], [6.92, 10.474, 6.317], [5.822, 9.097, 12.919], [5.449, 0.636, 6.651], [6.545, 5.991, 6.59], [4.199, 4.65, 11.685], [3.738, 6.014, 6.313], [5.057, 3.62, 8.065], [6.616, 3.775, 10.082], [7.717, 6.801, 5.834], [5.443, 2.107, 5.971], [2.614, 6.814, 5.48], [1.752, 9.341, 5.946], [2.254, 7.108, 10.139], [5.653, 4.68, 9.128], [9.348, 0.839, 7.289], [1.266, 7.563, 7.673], [7.393, 7.809, 10.53], [9.539, 5.99, 7.278], [3.376, 6.123, 7.898], [3.439, 8.4, 12.178], [9.486, 4.698, 10.942], [9.103, 8.836, 6.42], [4.554, 9.544, 11.995], [0.201, 1.739, 9.424], [10.342, 3.314, 7.318], [9.451, 1.488, 11.77], [6.851, 3.683, 11.687], [9.23, 7.217, 6.234], [3.173, 1.668, 11.572], [7.305, 8.999, 13.602], [4.458, 5.132, 10.143], [9.158, 4.485, 9.368], [0.245, 2.092, 11.017], [4.172, 0.146, 9.276], [2.544, 7.151, 11.72], [8.293, 4.331, 11.96], [9.678, 6.285, 11.208], [1.133, 7.366, 12.527], [8.755, 7.572, 11.45], [7.96, 9.428, 8.514], [1.573, 1.476, 11.688], [7.419, 0.098, 10.795], [6.523, 4.466, 6.022], [3.907, 4.44, 5.885], [3.986, 0.092, 6.131], [8.006, 9.282, 10.076], [1.427, 7.761, 6.056], [8.323, 10.082, 7.087], [5.668, 4.553, 12.368], [3.226, 5.79, 12.288], [5.176, 6.732, 6.123], [1.083, 5.178, 8.709], [6.45, 5.825, 8.24], [5.37, 0.556, 8.27], [7.487, 1.154, 21.555], [5.785, 4.449, 14.948], [7.533, 4.288, 23.873], [7.714, 1.121, 19.532], [4.01, 6.279, 21.052], [7.121, 5.331, 17.134], [7.534, 8.069, 25.252], [0.538, 6.822, 23.671], [4.034, 4.294, 23.883], [5.784, 5.404, 24.156], [4.032, 8.072, 25.258], [9.283, 0.19, 22.04], [5.784, 0.16, 24.165], [0.534, 4.293, 23.882], [9.283, 1.523, 25.645], [3.991, 1.652, 20.347], [2.282, 1.528, 25.652], [4.033, 2.824, 25.276], [5.784, 1.525, 25.642], [0.695, 6.269, 20.923], [8.869, 5.742, 18.266], [5.231, 6.595, 19.332], [2.284, 9.22, 25.689], [2.283, 3.972, 25.695], [6.276, 2.823, 21.483], [8.875, 2.75, 21.617], [9.28, 3.968, 25.694], [0.536, 9.547, 23.872], [4.026, 1.575, 23.689], [10.12, 9.751, 19.476], [2.282, 6.778, 25.636], [2.266, 0.039, 22.13], [7.532, 1.57, 23.687], [9.596, 5.115, 22.038], [2.18, 2.828, 21.972], [5.725, 5.293, 22.001], [0.136, 6.152, 15.014], [7.603, 4.462, 21.261], [2.109, 3.602, 18.288], [4.021, 6.823, 23.672], [9.848, 0.371, 17.914], [0.535, 8.07, 25.257], [5.786, 9.216, 25.684], [2.284, 0.166, 24.17], [7.534, 9.543, 23.866], [0.001, 6.812, 18.954], [8.058, 5.956, 19.994], [4.032, 9.547, 23.872], [0.494, 9.876, 21.324], [0.533, 2.823, 25.277], [3.917, 10.164, 20.995], [9.285, 6.773, 25.624], [0.282, 3.272, 22.045], [9.284, 5.404, 24.156], [2.283, 5.41, 24.161], [4.159, 3.049, 21.835], [5.726, 0.21, 22.008], [5.787, 3.97, 25.695], [10.227, 4.27, 17.793], [0.19, 8.033, 21.456], [5.782, 6.776, 25.623], [0.535, 1.575, 23.69], [7.533, 2.821, 25.273], [2.277, 5.518, 22.053], [0.278, 2.003, 18.838], [9.282, 9.213, 25.682], [4.026, 4.257, 20.235], [1.299, 8.415, 18.626], [9.285, 0.16, 24.165], [7.24, 8.664, 20.272], [7.532, 6.817, 23.668], [4.02, 2.864, 18.688], [5.543, 5.309, 16.351], [5.841, 8.313, 19.397], [6.503, 8.263, 17.534], [2.157, 0.906, 14.904], [7.192, 8.567, 15.185], [4.792, 1.653, 15.086], [0.781, 7.556, 14.337], [0.669, 3.481, 18.703], [0.5, 4.134, 20.132], [8.36, 9.854, 16.958], [3.582, 8.007, 16.095], [5.985, 2.399, 18.206], [4.222, 9.384, 15.904], [4.89, 9.817, 19.147], [4.68, 6.96, 15.826], [8.718, 7.365, 16.898], [10.233, 8.837, 14.636], [2.169, 9.623, 19.908], [4.64, 8.238, 21.096], [2.912, 7.806, 17.423], [4.395, 4.387, 17.286], [3.576, 0.74, 15.815], [2.365, 6.906, 19.959], [7.481, 2.31, 18.534], [3.33, 1.358, 17.489], [2.549, 7.838, 14.954], [8.412, 1.991, 17.382], [7.872, 3.649, 19.233], [0.795, 9.754, 17.204], [7.753, 8.512, 16.653]]}, "structure_after_r2SCAN": {"cell_angstrom": [10.5, 10.5, 31.0], "elements": "O O Si Si Si Si O Si O O O Si O O O O O O O O Si Si Si Si O O O O O O O Si O O O O O O Si O Si O O O Si Si Si Si O O Si Si Si O O O Si O O O O O O Si Si Si O O O O O O Hf O O O Hf O Hf O O Hf Hf O Hf O O O O Hf O Hf Hf O O O O O O O O O O O O O O O O Hf O O Hf Hf O Hf O O O O Hf Hf Hf O Hf Hf Hf Hf O O O O O O Hf O O O O Hf Hf O O Hf Mo Mo O O O O Mo P O O P O O O O O O O O O O Mo O P O O O O O P", "tags": "010000111110011101010010010000100010011011011011111011111011000100110000112111222221222122211122112221212111111212222112121212211211222112112121111111111111111111111111111111", "positions_angstrom": [[1.488, 1.186, 7.104], [3.6, 1.455, 10.02], [5.208, 3.607, 6.448], [2.001, 6.512, 8.669], [0.108, 1.765, 7.799], [2.524, 10.424, 6.878], [0.249, 3.788, 11.247], [7.952, 1.034, 11.998], [3.524, 3.221, 11.893], [3.904, 0.533, 12.449], [6.87, 2.212, 12.202], [10.142, 4.735, 8.098], [2.964, 9.984, 8.397], [9.432, 8.978, 10.839], [4.789, 9.652, 10.403], [7.99, 10.591, 13.305], [0.076, 7.246, 5.305], [8.22, 7.918, 13.039], [6.92, 10.474, 6.317], [5.825, 9.197, 12.948], [5.449, 0.636, 6.651], [6.545, 5.991, 6.59], [4.188, 4.675, 11.686], [3.738, 6.014, 6.313], [5.057, 3.62, 8.065], [6.634, 3.814, 10.084], [7.717, 6.801, 5.834], [5.443, 2.107, 5.971], [2.614, 6.814, 5.48], [1.752, 9.341, 5.946], [2.229, 7.113, 10.15], [5.653, 4.68, 9.128], [9.348, 0.839, 7.289], [1.266, 7.563, 7.673], [7.36, 7.868, 10.579], [9.539, 5.99, 7.278], [3.376, 6.123, 7.898], [3.462, 8.406, 12.186], [9.475, 4.758, 10.957], [9.103, 8.836, 6.42], [4.546, 9.583, 12.018], [0.219, 1.776, 9.413], [10.342, 3.314, 7.318], [9.422, 1.589, 11.693], [6.838, 3.74, 11.694], [9.23, 7.217, 6.234], [3.155, 1.695, 11.563], [7.317, 9.165, 13.621], [4.459, 5.137, 10.137], [9.158, 4.538, 9.379], [0.248, 2.166, 10.996], [4.172, 0.146, 9.276], [2.531, 7.175, 11.74], [8.286, 4.37, 11.972], [9.631, 6.347, 11.254], [1.15, 7.419, 12.581], [8.719, 7.642, 11.51], [7.96, 9.428, 8.514], [1.554, 1.518, 11.675], [7.408, 0.171, 10.731], [6.523, 4.466, 6.022], [3.907, 4.44, 5.885], [3.986, 0.092, 6.131], [7.988, 9.319, 10.081], [1.427, 7.761, 6.056], [8.323, 10.082, 7.087], [5.65, 4.587, 12.379], [3.204, 5.805, 12.28], [5.176, 6.732, 6.123], [1.083, 5.178, 8.709], [6.45, 5.825, 8.24], [5.37, 0.556, 8.27], [7.551, 2.027, 21.586], [5.91, 5.572, 14.856], [7.596, 5.182, 23.905], [7.841, 1.996, 19.54], [4.044, 7.173, 21.001], [7.15, 6.199, 17.206], [7.596, 8.963, 25.284], [0.601, 7.716, 23.703], [4.096, 5.188, 23.915], [5.846, 6.298, 24.188], [4.094, 8.966, 25.29], [9.342, 1.074, 22.072], [5.846, 1.054, 24.197], [0.596, 5.187, 23.914], [9.346, 2.417, 25.677], [4.061, 2.553, 20.364], [2.345, 2.422, 25.684], [4.096, 3.718, 25.308], [5.846, 2.419, 25.674], [0.748, 7.144, 20.987], [8.908, 6.529, 18.372], [5.263, 7.481, 19.325], [2.346, 10.114, 25.721], [2.346, 4.866, 25.727], [6.347, 3.688, 21.475], [8.947, 3.626, 21.682], [9.342, 4.862, 25.726], [0.599, 10.441, 23.904], [4.088, 2.468, 23.721], [10.132, 10.601, 19.513], [2.344, 7.671, 25.668], [2.338, 0.924, 22.158], [7.594, 2.464, 23.719], [9.672, 6.01, 22.068], [2.257, 3.699, 21.982], [5.739, 6.125, 22.032], [-0.021, 6.718, 15.17], [7.655, 5.34, 21.344], [2.162, 4.373, 18.318], [4.084, 7.717, 23.704], [9.786, 1.211, 17.946], [0.598, 8.964, 25.289], [5.848, 10.11, 25.716], [2.346, 1.06, 24.202], [7.596, 10.437, 23.898], [0.025, 7.628, 19.061], [8.051, 6.814, 20.071], [4.094, 10.441, 23.904], [0.562, 10.794, 21.353], [0.596, 3.717, 25.309], [3.969, 11.076, 21.003], [9.347, 7.667, 25.656], [0.361, 4.145, 22.087], [9.346, 6.298, 24.188], [2.346, 6.304, 24.193], [4.23, 4.002, 21.851], [5.787, 1.091, 22.028], [5.849, 4.864, 25.727], [10.31, 5.114, 17.811], [0.346, 8.946, 21.474], [5.844, 7.67, 25.655], [0.598, 2.469, 23.722], [7.596, 3.715, 25.305], [2.352, 6.373, 22.072], [0.288, 2.828, 18.858], [9.345, 10.107, 25.714], [4.095, 5.146, 20.204], [1.253, 9.315, 18.697], [9.347, 1.054, 24.197], [7.291, 9.562, 20.28], [7.594, 7.71, 23.7], [4.087, 3.72, 18.688], [5.606, 6.22, 16.364], [5.876, 9.21, 19.429], [6.545, 9.126, 17.566], [2.263, 2.041, 14.808], [7.268, 8.968, 15.241], [4.956, 2.39, 14.925], [0.758, 7.949, 14.333], [0.713, 4.299, 18.732], [0.559, 4.968, 20.156], [8.373, 10.654, 16.807], [3.487, 8.821, 16.114], [6.075, 3.31, 18.287], [3.989, 10.19, 15.667], [4.959, 10.727, 19.168], [4.672, 7.856, 15.976], [8.813, 8.198, 17.089], [10.277, 9.31, 14.397], [2.207, 10.535, 19.914], [4.68, 9.132, 21.101], [2.88, 8.787, 17.476], [4.467, 5.158, 17.159], [3.654, 1.63, 15.683], [2.404, 7.799, 19.979], [7.571, 3.195, 18.559], [3.534, 2.228, 17.373], [2.454, 8.324, 15.066], [8.433, 2.856, 17.36], [8.014, 4.514, 19.26], [0.728, 10.613, 17.221], [7.809, 9.262, 16.697]]}, "run_times": ["melt and quench of 2 cells with the learned potential PET-MAD, 64 runs (174 atoms): 2,265 to 5,448 s each on 4 vCPUs (AMD EPYC, Intel Xeon).", "r²SCAN relaxation, 127 runs (174 atoms): 117 to 1,138 s each on 16 vCPUs (AMD EPYC, Intel Xeon).", "HSE06 single point, 4 runs (174 atoms): 547 to 857 s each on 16 vCPUs (AMD EPYC)."]}